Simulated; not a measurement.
{"formula": "WO2F2", "space_group": "Pmc2_1", "property": "electric field gradients and quadrupole couplings", "method": {"name": "r²SCAN+rVV10", "program": "dft", "known_error": "In our tests on 74 crystals, 83 quadrupole couplings of various elements lay typically 10% from the measured ones, and within 25% four times in five, though small ones can be far off."}, "notes": ["The gradients are for atoms at rest. Vzz is the tensor's principal value of largest size. A coupling is the size of eQVzz/h, for the isotope's tabulated quadrupole moment Q (Stone, IAEA, INDC(NDS)-0833, 2021). A site's number counts its element's sites in the structure's order.", "Spin–orbit coupling is left out, which can move the gradients at and beside W. In our tests it moved some heavy elements' by next to nothing, and Bi's in Bi₂Se₃ by over half.", "We haven't compared a gradient at W with measurement, so the known error doesn't cover it.", "The remaining notes are on the crystal's structure and ground state.", "The gap in r²SCAN+rVV10 is typically 20 to 30% too narrow, by our tests."], "structure": {"cell": {"a": 6.459, "b": 3.878, "c": 7.67}, "sites": [["W", "2a", 0, 0.0539, 0], ["O", "2a", 0, 0.0052, 0.2284], ["O", "2a", 0, 0.496, 0.481], ["F", "4c", 0.2798, 0.0186, 0.4654]], "relaxed_in": "r²SCAN+rVV10", "starting_structure": "a calculated one from the Materials Project"}, "values": {"sites": {"W": {"Vzz_1e21_V_per_m2": 11.6, "asymmetry": 0.35}, "O1": {"Vzz_1e21_V_per_m2": 2.84, "asymmetry": 0.6, "Vzz_axis": "along c (towards a neighbouring W)", "isotope": "17O", "quadrupole_coupling_size_MHz": 1.76, "highest_NQR_line_MHz": 0.496}, "O2": {"Vzz_1e21_V_per_m2": 2.26, "asymmetry": 0.59, "Vzz_axis": "towards a neighbouring W", "isotope": "17O", "quadrupole_coupling_size_MHz": 1.4, "highest_NQR_line_MHz": 0.396}, "F": {"Vzz_1e21_V_per_m2": 7.9, "asymmetry": 0.04}}}, "ground_state": {"method": "r²SCAN+rVV10", "program": "dft", "energy_above_hull_meV_per_atom": 60, "magnetic_order": "none"}, "notes_on_the_results": {"notes": ["By Löwdin's projections, O1's p orbital along the axis of Vzz holds 1.57 electrons, and the two across it 1.63 each on average; O2's p orbital along the axis of Vzz holds 1.57 electrons, and the two across it 1.62 each on average. These counts move charge from anions to cations, so they compare only between sites with like neighbours, and to about 0.03 electron. In our tests an imbalance of under 0.2 electron followed the gradient poorly.", "The remaining notes are on the crystal's structure and ground state.", "The crystal lies 60 meV per atom above another structure of this formula, one from the Materials Project in space group Cmcm."]}, "run_times": {"this_property": ["r²SCAN+rVV10 single point with electric field gradients (10 atoms, 200 k-points): 19 s on 4 vCPUs (AMD EPYC).", "r²SCAN+rVV10 single point (10 atoms, 200 k-points): 25 s on 4 vCPUs (AMD EPYC).", "Together these used 2.9 vCPU-minutes."]}}